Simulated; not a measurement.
{"formula": "Sr3Mg9Ag2", "space_group": "Immm", "property": "orbital make-up of the electronic states", "method": {"name": "r²SCAN, with Löwdin's projections of the states", "program": "our DFT code", "known_error": "In our tests on 61 crystals, our DFT code and VASP agreed within 0.05 eV on a centre and 1 point on a share nine times in ten, but another choice of orbitals often changes a share by 10 to 60% of itself, and typically moves a centre by 0.1 eV, or by 0.3 for an early metal's d and 0.7 for a metal's p."}, "notes": ["Our DFT code projects the states on free atoms' orbitals, made orthogonal by Löwdin's method, and our own script averages over energy, so counts and shares are approximate.", "A shell's centre is the mean energy of the middle 80% of its filled states, over all its element's atoms, and its marks are the means around their 10% and 90% points. Its count includes its share of the bonds, so a formally empty shell has one too.", "Energies are from the Fermi level, and states are counted down to −12 eV. A shell may have gaps between its marks, so its centre is a mean and needn't be a level. Weight in a distant band can pull a mark far out, and the centre too.", "Densities of states are of both spins, and are converged to about 5%, except beside narrow peaks and in dips. Those at the Fermi level are averaged over about 0.1 eV, so beside a steep edge they take in its tail.", "The empty d shell of Sr is projected on for the shares, and not for the counts.", "The d shell of Sr is wide enough to take in part of the neighbours' states, so its weight at the Fermi level can be too high."], "caution": "Some of these results are doubtful; see the notes after them.", "values": {"filled_shells": {"Ag 4d": {"electrons_per_atom": 9.9, "centre_eV": -5.01, "lower_mark_eV": -5.2, "upper_mark_eV": -4.7}}, "states_at_the_fermi_level_per_eV_per_atom": 0.6, "mean_states_per_eV_per_atom_in_ranges_from_the_fermi_level": {"−1.5 to 0 eV": 0.47, "−0.3 to 0 eV": 0.57, "0 to 0.3 eV": 0.6, "0 to 1.5 eV": 0.53}, "shares_at_the_fermi_level_percent": {"Sr 4d": 36, "Ag 4d": 1, "the rest": 64}, "states_at_the_fermi_level_per_eV_per_atom_of_its_element": {"Sr 4d": 0.99, "Ag 4d": 0.029}}, "structure": {"cell": {"a": 4.995, "b": 11.067, "c": 14.039}, "sites": [["Sr", "2a", 0, 0, 0], ["Sr", "4i", 0, 0, 0.3141], ["Mg", "2d", 0.5, 0, 0.5], ["Mg", "8l", 0, 0.2789, 0.1132], ["Mg", "8l", 0, 0.3524, 0.3292], ["Ag", "4h", 0, 0.2123, 0.5]], "relaxed_in": "r²SCAN", "starting_structure": "a calculated one from the Alexandria database"}, "ground_state": {"method": "r²SCAN", "program": "our DFT code", "energy_above_hull_meV_per_atom": 92, "magnetic_order": "none"}, "notes_on_the_results": {"notes": ["Within 1.5 eV of the Fermi level the density of states, per eV and atom and averaged over about 0.1 eV, is highest (0.61) at +0.80 eV. Within 1.5 eV of the Fermi level it is lowest (0.37) at the upper end of that range.", "The rest of the states lies in shells that aren't named, such as most elements' outer s, or in no orbital, as between the atoms. At the Fermi level it is so large that the named shells are a poor description. Most metals' empty p shells aren't projected on, so their neighbours' counts and shares take in part of that weight."]}, "run_times": {"this_property": ["Our DFT code, r²SCAN single point with density of states, 2 runs (14 atoms, 8×8×8 k-mesh, 15×15×15 k-mesh for the density of states): 97 s to 2.0 min each on 16 vCPUs.", "Of these, the runs added for the analysis of the shells (methods run: r²SCAN) used 26 vCPU-minutes.", "Of these, the runs added for the analysis of the Fermi level (methods run: r²SCAN) used 32 vCPU-minutes.", "A calculation may also rest on runs that weren't added for it."]}}